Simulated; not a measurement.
{"film": "amorphous InGaZnO₄ of low density (5.24 g/cm³)", "defect": "one added H", "series": "Added H atoms in amorphous InGaZnO₄ of low density (5.24 g/cm³), from site to site", "method": "Plane-wave PAW DFT in our DFT code, at the one k-point (¼, ¼, ¼) and at the film's own fixed lattice. r²SCAN found the structures, with the middle of a smooth cutoff at 330 eV in the searches and then at 540 eV. HSE06, DD-PBE0 and HISS are single points at those structures, at 510 eV. DD-PBE0 has 1/ε∞ = 0.307 of exact exchange, by the film's calculated ε∞, and HISS is a double range-separated hybrid. An even number of electrons was relaxed without spin, and then tested for a lower magnetic state in r²SCAN, but in the hybrids only at saddles with a narrow gap. \"HSE06, relaxed\" is no single point, but has each structure converged again in HSE06. At each charge DFT relaxed starting structures about the site, and for a full shell that stayed there a learned potential proposed more. The lowest form at the site was taken, which needn't be the lowest in the cell. Where hops were searched, it then settled, step by step, into any lower minimum that it reaches with its electrons kept, either over less than 0.2 eV or, if that minimum is no hop away, by a way no higher than its lowest hop. Values are for the settled form unless they say otherwise. H was searched throughout one sphere, of radius 3.5 Å about an O, so its forms lie at different places. At +1 it's a hydroxyl. At −1 it was searched as H⁻ on metal, and separately as a hydroxyl beside two electrons that metals trap within 4.2 Å of the H, and a level takes the lower of those in each method unless it says otherwise. That second search mostly began by drawing two metals together as the O between them made way. It had no learned potential, hops or settling, so how fast its form arises is unknown, and charge 0 wasn't started from it. A formation energy has the Fermi level at the conduction edge, counts O from ½O₂ and H from ½H₂ at rest, and has Kumagai and Oba's correction for a charge's images. A level (q/q′) is the Fermi level at which those charges tie. Levels are counted from the same method's conduction edge in the perfect cell, with its atoms at rest, so a negative one is in the gap and a positive one in the band. That edge is at Γ, from a 2×2×2 mesh. Electrons that spread over more than a quarter of the atoms are the band's, and give no value. Atoms' shares and charges, lengths and harmonic wavenumbers are r²SCAN's. A free energy adds the ideal gas and three modes for each atom that comes or goes, and no other change in the film's vibrations or edges. To see whether the glass itself had relaxed, each full shell's form was undone, with any missing O put back in the best of up to 25 holes. A form one hop away wasn't, and may include such a gain. It's the end of one of the lowest few hops, and others may end lower. In, Ga and Zn count as bonded to O within 2.65, 2.35 and 2.5 Å, and to H within 2.45, 2.2 and 2.25. A bond to O is broken or made if it passes that by 0.15 Å on both sides. Coordinates are in Å from the O, the vacant site, the H or the middle of two H.", "film's_making": "The film is modelled by 8 cubic, periodic and stoichiometric cells of 168 atoms, with no surface and no hydrogen of their own. A learned potential cooled each from a melt, at 10 K/ps from 1,900 to 700 K, in a swollen box that it then released, which left it less dense, with wider voids. r²SCAN relaxed the cells to zero pressure, though a cube keeps a shear stress of about 1 GPa, and aged them: it put a vacancy (neutral, and +2) or a proton at each O, or a hydride beside each metal atom, relaxed, undid that and relaxed again, and kept any form that was over 0.04 eV lower with no O–O or metal–metal bond. A wider search can still find lower ones. A sputtered or ALD film isn't made so, and its structure may differ.", "known_errors": "At 34 sites r²SCAN's search was repeated with twice the effort and another seed. Of their 60 forms, 49 kept their energy within 0.05 eV. Seven came out lower, by up to 0.4 eV (about 30% of r²SCAN's gap), and four higher, by up to 0.75. Forms in five compositions were relaxed again in cells eight times as large, in r²SCAN at the lower cutoff and with no new search. Some bare vacancies then gave their electrons to the band, and fell by 0.4 to 1.5 eV (30% of r²SCAN's gap or more), so the small cell can hold forms that a film wouldn't. They were all three neutral ones whose filled level lay within 0.3 eV of the conduction edge, three of 13 from there to 0.7, and seven of nine at +1 within 0.6, but none of 13 deeper forms. With electrons kept at the defect, 39 levels moved by 0.05 eV (root mean square; 4% of that gap), and 81 formation energies by 0.06, but 20 others, in which more than five atoms move over 0.5 Å, by 0.18 (15%). At the same structures, 16 r²SCAN levels differed in VASP by 0.04 eV, and 40 formation energies by 0.07 (root mean squares; 3 and 5% of the gap). From each method's conduction edge, 29 levels lay on average 0.57 eV higher in r²SCAN than in the RPA with G₀W₀'s edge, and 0.40 higher in HSE06 (19 and 14% of G₀W₀'s gap). DD-PBE0's and HISS's differed from the RPA's by 2 and 5% of it (root mean squares), though their gaps are 17% wider. Those tests were made before the hydroxyl was searched at −1. With about twice the starts its energy stayed within 0.05 eV at 17 of 24 sites, fell at six, by up to 0.3 eV (about 25% of r²SCAN's gap), and rose at one, by 0.4. A site then also starts from the whole cell's other minima, which lowered about one in eight, by a median of 0.3 eV and up to 1.2. Others may be missed by as much. In cells eight times as large, 20 forms with two electrons trapped beside one H were relaxed again too. Five of the nine whose filled level lay over r²SCAN's conduction edge or within 0.3 eV of it gave them to the band, but none of 11 deeper ones. With their electrons kept, their levels moved by 0.05 eV (root mean square; 3% of r²SCAN's gap). With the hydroxyl, 13 r²SCAN levels differed in VASP by 0.02 eV (2% of the gap), and 11 lay on average 0.57 eV over the RPA's, HSE06's 0.36 over, DD-PBE0's 0.04 under and HISS's 0.06 over (19, 12, 1 and 2% of G₀W₀'s gap). The correction for images puts its whole charge at the H, which by a model of two point charges lowers its level by about 0.02 eV.", "lab_check": "We found no measured thermodynamic level or formation energy of this defect in an amorphous film, so those and their trends with composition are unchecked. r²SCAN and HSE06 make H a shallow donor in crystalline ZnO, In₂O₃ and β-Ga₂O₃, as H or muonium is observed to be, while DD-PBE0 and HISS put its (+1/−1) level 0.3 eV under β-Ga₂O₃'s conduction edge. In dense amorphous InGaZnO₄ each method makes the lowest H⁺ stabler than the lowest H⁻ up to the conduction edge, in all eight cells, and in HSE06 no neutral atom was stable at any of 58 sites, as measured carriers and muons imply. A hydroxyl beside two trapped electrons, which was searched after that check, is stabler than the cell's lowest H⁺ at the edge in one of them in DD-PBE0 and HISS, and in none in r²SCAN or HSE06. With no bar set, H⁻'s filled level there (at the 50 or so sites where it stood out from the valence band) was on average 27% shallower in HSE06 than a measured state that grows with H but may be OH's, and 3 to 6% deeper in HISS and DD-PBE0. Five of hydrogen's harmonic wavenumbers in crystalline ZnO and In₂O₃ were 5.3% from measured ones in r²SCAN (root mean square, with the stretches' anharmonicity taken out), which just misses our bar of 5%. HSE06's gap of amorphous InGaZnO₄ is 21% under measured ones, and DD-PBE0's and HISS's are 8 to 9% over.", "cell": {"atoms": "In24 Ga24 Zn24 O96", "side_Å": 13.49, "film's_density_g/cm³": 5.24}, "site": "cell 6, site 159, an O that was chosen at random, apart from its cell's others", "cell's_gap_eV": {"r²SCAN": 1.4, "HSE06": 2.55, "DD-PBE0": 3.81, "HISS": 3.44, "HSE06, relaxed": 2.63}, "calculated_static_permittivity_in_the_correction": 10.0, "charges": [{"charge": "+1", "starting_structures": "52, of which 16 went to another place or bonding", "hydrogen_is": "a hydroxyl", "hydrogen": [{"nearest_O_Å": 0.973, "next_O_Å": 2.17, "between_those_O_Å": 2.77, "nearest_O's_metals": "In at 2.17 Å (6 O), In at 2.17 Å (6 O)", "Bader_charge_e": 0.59}], "from_the_chosen_site_Å": 2.15, "film's_change": {"furthest_move": "O by 0.45 Å", "bonds_broken": "1 Ga–O and 1 Zn–O", "bonds_made": "1 In–O and 1 Zn–O"}, "atoms_within_3.5_Å_xyz": "H 0.00 0.00 0.00; O 0.51 -0.06 -0.83; O 0.86 -0.80 1.82; In 2.04 -1.35 0.01; In 0.74 1.95 -1.61; O -1.50 -2.14 0.77; O 0.21 2.65 0.76; Ga -1.40 -0.39 -2.49; O -2.72 -0.27 -1.21; Ga -0.43 -2.01 2.25; O -1.08 1.49 -2.47; Zn -0.72 -3.07 -0.75; O 3.16 0.37 0.92; O -2.74 1.61 0.95; O -0.63 -2.08 -2.53; Ga -3.07 -1.31 0.28; Ga -1.42 2.65 1.58; In 2.21 2.27 1.32; O 1.13 -3.25 -0.19", "H's_wavenumbers_cm⁻¹": [3638, 958, 670], "formation_energy_eV": {"r²SCAN": -0.62, "HSE06": -0.45, "DD-PBE0": 0.04, "HISS": -0.19, "HSE06, relaxed": -0.43}, "of_which_the_images'_correction_in_r²SCAN_eV": 0.14, "to_add_for_a_free_energy_eV": {"for its H, against 0.05 bar of H₂": {"100 °C": 0.44}}}, {"charge": "0", "searched_without": "any start from the hydroxyl beside trapped electrons, which with one electron may be a form too, and the lowest", "starting_structures": "2, of which 1 trapped their charge elsewhere in the film and 1 gave electrons to the conduction band", "no_form": "r²SCAN found none here, and the hybrids weren't tried."}, {"charge": "−1", "searched_as": "H⁻ on metal", "starting_structures": "45, of which 9 went to another place or bonding and 6 gave electrons to the conduction band", "hydrogen_is": "H on metal", "hydrogen": [{"nearest_O_Å": 2.398, "its_metals": "Ga at 1.57 Å (3 O)", "Bader_charge_e": -0.41}], "from_the_chosen_site_Å": 2.27, "film's_change": {"furthest_move": "Ga by 0.87 Å", "move_over_0.5_Å": "1 Ga", "bonds_broken": "1 Ga–O"}, "atoms_within_3.5_Å_xyz": "H 0.00 0.00 0.00; Ga -0.17 1.51 -0.38; O 1.98 -1.30 -0.37; Ga 0.61 -2.41 0.11; O -0.94 2.10 1.33; In -2.52 0.61 0.73; O -1.88 1.60 -1.11; O -0.05 -2.19 1.82; O 1.23 2.30 -1.27; O -0.52 -2.65 -1.31; O -2.90 -1.10 -0.33; Ga -1.98 -1.64 -1.83; O 0.71 0.55 3.37", "H's_wavenumbers_cm⁻¹": [1899, 634, 578], "highest_filled_Kohn–Sham_level_with_over_8%_on_H,_where_near_or_over_the_valence_edge_eV": {"HSE06": -2.34, "DD-PBE0": -3.58, "HISS": -3.21, "HSE06, relaxed": -2.4}, "formation_energy_eV": {"r²SCAN": 1.0, "HSE06": 0.86, "DD-PBE0": 0.34, "HISS": 0.5, "HSE06, relaxed": 0.81}, "of_which_the_images'_correction_in_r²SCAN_eV": 0.13, "to_add_for_a_free_energy_eV": {"for its H, against 0.05 bar of H₂": {"100 °C": 0.31, "250 °C": 0.42}}}, {"charge": "−1", "searched_as": "a hydroxyl beside two trapped electrons", "starting_structures": "97, of which 35 gave electrons to the conduction band, 6 trapped their charge elsewhere in the film and 8 went to another place or bonding", "hydrogen_is": "a hydroxyl", "hydrogen": [{"nearest_O_Å": 1.002, "next_O_Å": 1.64, "between_those_O_Å": 2.62, "nearest_O's_metals": "Ga at 2.02 Å (5 O), In at 2.18 Å (5 O)", "Bader_charge_e": 0.62}], "trapped_electrons": {"of_the_highest_filled_level": "In with 3 O has 23% (and gains 0.77 e), Zn with 3 O has 15% (and gains 0.30 e)", "closest_of_those_metals": "In–Zn at 2.66 Å, against 3.26 in the perfect film"}, "from_the_chosen_site_Å": 1.58, "film's_change": {"furthest_move": "O by 2.24 Å", "move_over_0.5_Å": "2 O", "bonds_broken": "2 In–O and 2 Zn–O", "bonds_made": "1 Ga–O"}, "atoms_within_3.5_Å_xyz": "H 0.00 0.00 0.00; O 0.02 0.97 0.26; O 0.43 -1.53 -0.40; Ga -1.57 1.93 -0.54; In 1.62 1.77 -0.98; In 2.36 -1.48 0.63; Ga -0.90 -2.73 0.02; O 2.61 -0.20 -1.20; In 1.43 0.65 2.50; O -0.28 2.38 -1.87; In 1.33 -1.80 -2.37; O -1.53 -2.35 1.70; O -0.49 0.41 3.25; O -2.44 1.87 1.24; O 1.50 -1.60 2.54; O -2.97 1.01 -1.24; O 0.02 -0.62 -3.42", "H's_wavenumbers_cm⁻¹": [2989, 1128, 968], "trapped_electrons'_Kohn–Sham_level_eV": {"r²SCAN": -0.83, "HSE06": -1.48, "DD-PBE0": -2.56, "HISS": -2.02, "HSE06, relaxed": -1.5}, "formation_energy_eV": {"r²SCAN": 0.49, "HSE06": 0.28, "DD-PBE0": -0.13, "HISS": 0.23, "HSE06, relaxed": 0.25}, "of_which_the_images'_correction_in_r²SCAN_eV": 0.11, "to_add_for_a_free_energy_eV": {"for its H, against 0.05 bar of H₂": {"100 °C": 0.43}}, "relaxed_at_+1,_in_r²SCAN_at_the_lower_cutoff": {"over_the_form_given_at_+1_eV": 1.27, "film's_furthest_atom_from_its_first_place_Å": 0.97}}], "level_(+1/−1)_from_the_conduction_edge_eV": {"r²SCAN": 0.56, "HSE06": 0.37, "DD-PBE0": -0.08, "HISS": 0.21, "HSE06, relaxed": 0.34}, "that_level_with_each_form_at_−1_eV": {"searched as H⁻ on metal": {"r²SCAN": 0.81, "HSE06": 0.66, "DD-PBE0": 0.15, "HISS": 0.34, "HSE06, relaxed": 0.62}, "searched as a hydroxyl beside two trapped electrons": {"r²SCAN": 0.56, "HSE06": 0.37, "DD-PBE0": -0.08, "HISS": 0.21, "HSE06, relaxed": 0.34}}, "stable_charge_at_the_conduction_edge,_before_any_hop": {"r²SCAN": "+1", "HSE06": "+1", "DD-PBE0": "−1", "HISS": "+1", "HSE06, relaxed": "+1"}, "those_methods_agree_on_it": false, "notes": ["In the second form at −1, the film doesn't go back once the defect is undone, but in r²SCAN stays 1.43 eV over where it began."], "note_on_the_runs": "A run of rough relaxations has up to four, with the time of all and the steps of the longest.", "run_times": ["rough r²SCAN relaxations of a search, in our DFT code, 31 runs (168 to 169 atoms): 49 to 639 s each on 8 vCPUs (AMD EPYC).", "relaxations with a learned potential, and not DFT, 2 runs (169 atoms): 5 to 7 s each on one shared H100.", "r²SCAN relaxation and single point, in our DFT code, 5 runs (168 to 169 atoms): 206 to 325 s each on 8 vCPUs (AMD EPYC, Intel Xeon).", "single points in HSE06, DD-PBE0, HISS, with the search for lower states, in our DFT code, 3 runs (168 to 169 atoms): 39 to 49 s each on one H200.", "HSE06 relaxation and single point, in our DFT code, 3 runs (168 to 169 atoms): 24 to 30 s each on one H200.", "r²SCAN force constants by finite differences, in our DFT code, 3 runs (169 atoms): 341 to 629 s each on 8 vCPUs (AMD EPYC, Intel Xeon).", "the molecule H₂ in each method, in our DFT code (2 atoms): 47 s on one H200.", "rough r²SCAN relaxations of a search, in our DFT code, 27 runs (168 to 169 atoms): 238 to 2,646 s each on 4 vCPUs (AMD EPYC, Intel Xeon).", "single points in HSE06, DD-PBE0, HISS, with the search for lower states, in our DFT code (169 atoms): 56 s on one H100.", "HSE06 relaxation and single point, in our DFT code (169 atoms): 29 s on one H100.", "single points in r²SCAN, HSE06, DD-PBE0, HISS, with the search for lower states, in our DFT code (168 atoms): 127 s on one H200.", "single points in HSE06, with the search for lower states, in our DFT code (168 atoms): 37 s on one H200."]}